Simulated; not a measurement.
{"formula": "VAu6Zn", "space_group": "P4/mmm", "property": "orbital make-up of the electronic states", "method": {"name": "r²SCAN, with Löwdin's projections of the states", "program": "our DFT code", "known_error": "In our tests on 61 crystals, our DFT code and VASP agreed within 0.05 eV on a centre and 1 point on a share nine times in ten, but another choice of orbitals often changes a share by 10 to 60% of itself, and typically moves a centre by 0.1 eV, or by 0.3 for an early metal's d and 0.7 for a metal's p."}, "notes": ["Our DFT code projects the states on free atoms' orbitals, made orthogonal by Löwdin's method, and our own script averages over energy, so counts and shares are approximate.", "A shell's centre is the mean energy of the middle 80% of its filled states, over all its element's atoms, and its marks are the means around their 10% and 90% points. Its count includes its share of the bonds, so a formally empty shell has one too.", "In our tests against measurement (in arXiv:1505.05245 and arXiv:2007.11150), r²SCAN put the d states of Zn and Cd 1.6 to 3.2 eV too high.", "Energies are from the Fermi level, and states are counted down to −12 eV, or −17 for V 3d and Zn 3d. A shell may have gaps between its marks, so its centre is a mean and needn't be a level. Weight in a distant band can pull a mark far out, and the centre too.", "Densities of states are of both spins, and are converged to about 5%, except beside narrow peaks and in dips. Those at the Fermi level are averaged over about 0.1 eV, so beside a steep edge they take in its tail.", "The rest of the states lies in shells that aren't named, such as most elements' outer s, or in no orbital, as between the atoms. Most metals' empty p shells aren't projected on, so their neighbours' counts and shares take in part of that weight.", "These states are calculated without spin–orbit coupling, which would split Au 5d.", "The remaining notes are on the crystal's structure and ground state.", "r²SCAN can give a metal moments that are too large, or that the real one lacks, and can choose the wrong order."], "values": {"filled_shells": {"V 3d": {"electrons_per_atom": 3.9, "centre_eV": -1.21, "lower_mark_eV": -5.0, "upper_mark_eV": -0.2}, "Au 5d": {"electrons_per_atom": 9.7, "centre_eV": -4.68, "lower_mark_eV": -6.5, "upper_mark_eV": -2.7}, "Zn 3d": {"electrons_per_atom": 10.0, "centre_eV": -7.83, "lower_mark_eV": -8.0, "upper_mark_eV": -6.9}}, "states_at_the_fermi_level_per_eV_per_atom": 0.35, "mean_states_per_eV_per_atom_in_ranges_from_the_fermi_level": {"−1.5 to 0 eV": 0.48, "−0.3 to 0 eV": 0.65, "0 to 0.3 eV": 0.28, "0 to 1.5 eV": 0.39}, "shares_at_the_fermi_level_percent": {"V 3d": 46, "Au 5d": 19, "the rest": 36}, "states_at_the_fermi_level_per_eV_per_atom_of_its_element": {"V 3d": 1.29, "Au 5d": 0.088, "Zn 3d": 0.002}}, "structure": {"cell": {"a": 4.096, "c": 8.061}, "sites": [["V", "1a", 0, 0, 0], ["Au", "1c", 0.5, 0.5, 0], ["Au", "1d", 0.5, 0.5, 0.5], ["Au", "4i", 0, 0.5, 0.251], ["Zn", "1b", 0, 0, 0.5]], "relaxed_in": "r²SCAN", "starting_structure": "a calculated one from the Alexandria database"}, "ground_state": {"method": "r²SCAN", "program": "our DFT code", "energy_above_hull_meV_per_atom": 75, "magnetic_order": "antiferromagnetic"}, "notes_on_the_results": {"notes": ["Within 1.5 eV of the Fermi level the density of states, per eV and atom and averaged over about 0.1 eV, is highest (1.17) at −0.40 eV. It stays above half of that from −0.72 to −0.08 eV. Within 1.5 eV of the Fermi level it is lowest (0.10) at −1.15 eV."]}, "run_times": {"this_property": ["Our DFT code, r²SCAN single point with density of states (16 atoms, 7×7×7 k-mesh, 12×12×12 k-mesh for the density of states, spin-polarised): 99 s on 16 vCPUs (AMD EPYC)."]}}